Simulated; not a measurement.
{"formula": "ZrC", "space_group": "Fm-3m", "property": "relaxed structure and ground state", "method": {"name": "PBEsol", "program": "dft", "in_general": "The crystal is relaxed with density functional theory in a plane-wave PAW code, using PBEsol, a GGA functional, with spin. DFT starts from a learned potential's guess (PET-MAD or PET-OMat) where that lies near the starting structure, and from the starting structure too where the guess goes far. A few collinear magnetic orders are tried wherever a moment survives, and the relaxation keeps the starting symmetry unless such an order lowers it. All this is at 0 K, for perfectly ordered crystals, without zero-point energy, spin–orbit coupling, a Hubbard U or long-range dispersion forces."}, "values": {"volume_Å3_per_atom": 12.72, "density_g_per_cm3": 6.74, "formation_energy_eV_per_atom": -0.923, "band_gap_eV": 0.0, "magnetic_order": "none"}, "structure": {"cell": {"a": 4.669}, "sites": [["Zr", "4a", 0, 0, 0], ["C", "4b", 0.5, 0.5, 0.5]], "relaxed_in": "PBEsol", "starting_structure": "a measured one from the Crystallography Open Database", "before_relaxation": {"space_group": "Fm-3m", "cell": {"a": 4.7}, "sites": [["Zr", "4a", 0, 0, 0], ["C", "4b", 0.5, 0.5, 0.5]]}}, "measured": ["Measured at 298 K: a = 4.700 Å (Journal of Solid State Chemistry, 2012; COD 1562921). The relaxed volume is 2.0% smaller."], "notes_on_the_results": {"notes": ["Relaxed ZrC: space group Fm-3m, 2 atoms in the primitive cell, 12.72 Å³ per atom, 6.74 g/cm³", "Neighbours: Zr has 6 C at 2.33 Å and 12 Zr at 3.30 Å [ZrC₆ octahedron]. C has 6 Zr at 2.33 Å.", "Formation energy: −0.923 eV per atom, from hcp Zr (space group P6_3/mmc) and graphite (space group P6_3/mmc).", "Magnetism: no moments. No lower state came from starting with parallel spins.", "Band gap (PBEsol): none, so it is a metal. Its electrons could fill whole bands, but these overlap the next by at least 1.33 eV. The density of states at the Fermi level, averaged over about 0.1 eV, is 0.15 per eV per atom."]}, "run_times": {"this_calculation": ["PBEsol single point, 4 runs (2 atoms): from 1 s (7×7×7 k-mesh, spin-polarised) to 2 s (13×13×13 k-mesh, spin-polarised, light settings) on 4 vCPUs (Intel Xeon), summing to 5 s.", "PBEsol relaxation, 2 runs (2 atoms): 4 s (15×15×15 k-mesh, 5 steps) and 4 s (20×20×20 k-mesh, 4 steps) on 4 vCPUs (Intel Xeon).", "PBEsol single point with band energies (2 atoms, 12×12×12 k-mesh, bands at 256 k-points): 2 s on 4 vCPUs (Intel Xeon).", "Together these used 60 vCPU-seconds."]}}